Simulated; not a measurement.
{"formula": "ScZr2", "space_group": "Cmcm", "property": "relaxed structure and formation energy", "method": {"name": "r²SCAN", "program": "dft", "known_error": "On alloys and other crystals with few anions or none in our tests, it missed measured formation enthalpies by 0.05 eV per atom and volumes by 1.5% on average. Its competing phases and elements may have used one too. Put on one zero, their energies agreed within 0.13 meV per atom in nine of ten, but about one magnetic run in fifty ended in another state."}, "notes": ["A learned potential took the relaxation's first steps, and DFT finished it. No distortion of lower symmetry was looked for, except any that an order of spins or orbitals brings, so the crystal may be unstable against one.", "The hull is built from a list of measured and predicted phases of these elements, in the same method. Most of those were relaxed by a learned potential and then loosely by DFT, which in a few left the potential's cell as it was.", "In our tests the cohesive energies of 22 transition metals missed by 0.4 eV per atom on average, and a compound carries its elements' errors in proportion.", "The states at the Fermi level are averaged over about 0.1 eV.", "Our list of phases has no other structure of this formula, so none was compared."], "values": {"formation_energy_eV_per_atom": -0.007, "energy_above_hull_meV_per_atom": 8, "cohesive_energy_eV_per_atom": 5.14, "band_gap_eV": 0.0, "states_at_fermi_level_per_eV_per_atom": 0.82, "unenhanced_sommerfeld_coefficient_mJ_per_K2_per_mol_of_atoms": 1.94, "density_g_per_cm3": 5.31, "volume_Å3_per_atom": 23.69, "magnetic_order": "none", "dimensions_of_bonding": 3, "is_polar": false, "nearest_neighbours_Å": {"Zr–Zr": 3.17, "Sc–Zr": 3.19}, "neighbours": {"Sc": "10 Zr at 3.19 to 3.29 Å and 2 Sc at 3.20 Å [anticuboctahedron]", "Zr": "7 Zr (4 at 3.17, 2 at 3.24 and 1 at 3.32 Å) and 5 Sc at 3.19 to 3.29 Å [anticuboctahedron]"}, "lowest_mixture_of_other_formulas": [{"formula": "ScZr8", "space_group": "P6/mmm", "share_of_atoms": 0.75, "formation_energy_eV_per_atom": -0.02, "structure_is_by_analogy": true}, {"formula": "Sc", "share_of_atoms": 0.25}], "energy_above_that_mixture_meV_per_atom": 8}, "structure": {"cell": {"a": 9.845, "b": 5.637, "c": 5.123}, "sites": [["Sc", "4c", 0, 0.1702, 0.25], ["Zr", "8g", 0.1685, 0.6657, 0.25]], "relaxed_in": "r²SCAN", "before_relaxation": {"source": "a calculated one from the Open Quantum Materials Database", "space_group": "Cmcm", "cell": {"a": 9.731, "b": 5.585, "c": 5.137}, "sites": [["Sc", "4c", 0, 0.1694, 0.25], ["Zr", "8g", 0.1682, 0.6649, 0.25]]}}, "notes_on_the_results": {"notes": ["The formation energy is relative to hcp Sc (ferromagnetic in r²SCAN, unlike the real metal; the moments lower it by about 40 meV per atom) and ω-Zr (lower in r²SCAN than its usual form).", "The relaxed crystal is itself among the listed phases, one from OQMD.", "No lower state came from starting with parallel or opposed spins."]}, "run_times": {"relaxation_and_ground_state": ["The learned potential PET-MAD, first guess at the structure, which DFT may not use (6 atoms): 17 s on 4 vCPUs (AMD EPYC).", "r²SCAN single point, 15 runs: from 10 s (6 atoms, 72 k-points, spin-polarised) to 33 s (6 atoms, 240 k-points, spin-polarised, light settings) on 4 vCPUs (AMD EPYC), summing to 4.9 min.", "r²SCAN single point, 2 runs (12 atoms, 128 k-points, spin-polarised, light settings): 12 to 13 s each on 16 vCPUs (AMD EPYC).", "r²SCAN relaxation (6 atoms, 256 k-points, 5 steps): 22 s on 4 vCPUs (AMD EPYC).", "r²SCAN single point with band energies (6 atoms, 300 k-points, bands at 274 k-points): 14 s on 16 vCPUs (AMD EPYC).", "Together these used 33 vCPU-minutes."]}}